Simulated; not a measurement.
{"formula": "TmMn6Sn6", "space_group": "P6/mmm", "property": "Mössbauer parameters", "of": {"nucleus": "119Sn"}, "method": {"name": "r²SCAN", "program": "our DFT code", "known_error": "In our tests its isomer shifts missed 27 measured ones by 0.12 mm/s on average, and its splittings were typically a quarter off, and too large for tin(II)."}, "notes": ["The parameters are for atoms at rest. Velocities are for the γ ray of 23.87 keV. The splitting has the sign of eQVzz, for the excited level's tabulated quadrupole moment Q of −132 mb (Stone, IAEA, INDC(NDS)-0833, 2021). A site's number counts its element's sites in the structure's order.", "The hyperfine field rests on the calculated magnetic order, leaves out its orbital and dipolar parts, and isn't given as a value. At Sb in Pd₂MnSb it was 15% too large (Phys. Rev. C 13, OSTI 7362589).", "The isomer shift is against CaSnO₃ or SnO₂, from the density at the nucleus by a straight line that is fitted to the measured shifts of 27 sites. How well it ranks similar crystals hasn't been tested. Any hyperfine field from the 4f moments of Tm is left out.", "Spin–orbit coupling is left out, which can move the gradients at and beside Sn. In our tests it moved some heavy elements' by next to nothing, and Bi's in Bi₂Se₃ by over half.", "The gradients are those of the magnetic state, whose order, uneven filling of the orbitals or slight distortion can give a site a gradient or an asymmetry that the structure's symmetry forbids.", "The remaining notes are on the crystal's structure and ground state.", "Tm is calculated as trivalent, with its 4f electrons held in the core, so their moment and levels are left out. Its PAW file is pslibrary's, regenerated with an added f projector that was set by agreement with VASP.", "The ground state's values with spin–orbit coupling are our DFT code's without it, plus the changes that VASP finds in r²SCAN, since our DFT code can't add it with our PAW files that hold 4f electrons in the core.", "r²SCAN can give a metal moments that are too large, or that the real one lacks, and can choose the wrong order.", "r²SCAN's large moments on Mn made several metals' volumes over 5% too large in our tests."], "caution": "The crystal's structure or ground state is in some doubt; see the notes after the results.", "values": {"sites": {"Sn1": {"isomer_shift_mm_per_s": 1.72, "quadrupole_splitting_mm_per_s": 1.02, "Vzz_1e21_V_per_m2": -12.3, "asymmetry": 0.03, "Vzz_axis": "along c", "contact_hyperfine_field_T": null}, "Sn2": {"isomer_shift_mm_per_s": 2.04, "quadrupole_splitting_mm_per_s": 1.62, "Vzz_1e21_V_per_m2": -19.5, "asymmetry": 0.11, "Vzz_axis": "along c", "contact_hyperfine_field_T": null}, "Sn3": {"isomer_shift_mm_per_s": 1.93, "quadrupole_splitting_mm_per_s": 0.22, "Vzz_1e21_V_per_m2": -2.48, "asymmetry": 0.67, "Vzz_axis": "along its bonds to Sn and Tm", "contact_hyperfine_field_T": null}}, "mean_isomer_shift_mm_per_s": 1.9}, "structure": {"cell": {"a": 5.624, "c": 9.071}, "sites": [["Tm", "1a", 0, 0, 0], ["Mn", "6i", 0.5, 0, 0.2467], ["Sn", "2c", "1/3", "2/3", 0], ["Sn", "2d", "1/3", "2/3", 0.5], ["Sn", "2e", 0, 0, 0.3372]], "relaxed_in": "r²SCAN", "starting_structure": "a calculated one from the Materials Project"}, "ground_state": {"method": "r²SCAN", "program": "our DFT code", "energy_above_hull_meV_per_atom": 0, "magnetic_order_without_4f_moments": "antiferromagnetic"}, "notes_on_the_results": {"notes": ["At Sn1 the calculation gives a contact hyperfine field of size 2.6 T.", "At Sn2 the calculation gives a contact hyperfine field of size 11.2 T.", "At Sn3 the calculation gives a contact hyperfine field of size 14.1 T.", "By Löwdin's projections, Sn1's valence shell holds 1.42 s and 3.25 p electrons, of which the p orbital along the axis of Vzz holds 1.21 electrons, and the two across it 1.02 each on average; Sn2's valence shell holds 1.55 s and 2.92 p electrons, of which the p orbital along the axis of Vzz holds 1.18 electrons, and the two across it 0.87 each on average; Sn3's valence shell holds 1.50 s and 3.04 p electrons, of which the p orbital along the axis of Vzz holds 0.99 electrons, and the two across it 1.03 each on average. These counts move charge from anions to cations, so they compare only between sites with like neighbours, and to about 0.03 electron. In our tests such counts followed large changes of a gradient, but not always those of about 10%. In a few test crystals an s electron was worth about +3.6 mm/s of shift, and a p electron −0.4.", "The remaining notes are on the crystal's structure and ground state.", "In its magnetic order, a distortion strains the crystal by up to 0.5% and shifts atoms by up to 0.03 Å, which is averaged out in the structure that is given."]}, "run_times": {"this_property": ["Our DFT code, r²SCAN single point with electric field gradients, 2 runs (26 atoms, spin-polarised): 82 s (120 k-points) and 3.7 min (243 k-points) on 16 vCPUs (AMD EPYC).", "Our DFT code, r²SCAN single point (26 atoms, 300 k-points, spin-polarised): 4.1 min on 16 vCPUs (AMD EPYC).", "Together these used 2.5 vCPU-hours."]}}